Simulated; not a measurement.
{"formula": "K2UPuO6", "space_group": "Fm-3m", "property": "magnetic ground state among collinear orders", "method": {"name": "r²SCAN", "program": "dft", "known_error": "On compounds of Ce, Yb and the actinides in our tests, it told rightly whether a magnet has a net moment or is an antiferromagnet in 29 of 41, and gave moments to 30 of 43 that have no magnetic order."}, "notes": ["The moments are spins alone, and a site's is that within a sphere whose radius is about 0.4 of its atom's shortest bond.", "The values with spin–orbit coupling rest on a further run, with no atom moved and the spins started along c. All the others leave it out. A small change in an actinide's spin doesn't show that the coupling matters little.", "A partly filled 5f shell has several states in r²SCAN, and a calculation can end in one that is up to 0.1 eV per atom above the lowest, with another gap and another ranking of the magnetic orders.", "The moments on plutonium are the spins alone, without the orbital moment, which opposes the spin and is usually as large or larger. The real moments on plutonium, and their order, may be quite different, or they may vanish.", "r²SCAN puts the filled 5f levels of plutonium too high and the empty ones too low, so the real gap may be much wider than r²SCAN's, as it was by 1.5 to 2 eV in our tests of three dioxides.", "The ground state's two gaps alone don't show whether spin–orbit coupling has inverted the bands.", "With spin–orbit coupling a gap in r²SCAN is usually too narrow, unless the bands are inverted, so it needn't be nearer the real one than the gap without."], "caution": "Some of these results are doubtful; see the notes after them.", "structure": {"cell": {"a": 8.607}, "sites": [["K", "8c", 0.25, 0.25, 0.25], ["U", "4a", 0, 0, 0], ["Pu", "4b", 0.5, 0.5, 0.5], ["O", "24e", 0.2422, 0, 0]], "relaxed_in": "r²SCAN", "starting_structure": "a calculated one from the Alexandria database"}, "values": {"magnetic_order": "ferromagnetic", "kind_of_order_is_decided_in_this_method": true, "net_moment_μB_per_formula_unit": 4.0, "magnetisation_T": 0.29, "site_moments_μB": {"U": 0.06, "Pu": 3.52}, "with_spin_orbit": {"sizes_of_spin_moments_μB": {"Pu": 3.33}, "net_spin_moment_μB_per_formula_unit": 3.82}, "without_it_on_the_same_k_points": {"sizes_of_spin_moments_μB": {"Pu": 3.52}, "net_spin_moment_μB_per_formula_unit": 4.0}, "list_of_orders_from_another_structure_or_filling": [{"order": "parallel spins", "energy_meV_per_magnetic_atom": 0}, {"order": "spins opposed in 2/3 of the Pu–Pu pairs at 6.07 Å", "energy_meV_per_magnetic_atom": 4.2}, {"order": "spins opposed in 7/12 of the Pu–Pu pairs at 6.07 Å", "energy_meV_per_magnetic_atom": 4.4}, {"order": "spins opposed in half of the Pu–Pu pairs at 6.07 Å", "energy_meV_per_magnetic_atom": 4.8}]}, "ground_state": {"method": "r²SCAN", "program": "dft", "energy_above_hull_meV_per_atom": 41}, "notes_on_the_results": {"notes": ["By their coarse meshes of k-points, the list's energies can be several meV off.", "The runs in the list of orders had another structure, spin state or filling of the orbitals than the ground state, so their energies don't measure the coupling of its spins.", "This is the lowest state found from four collinear starts. The list's distances and energies, per Pu, are from rougher runs with fewer k-points, on the structure to which parallel spins first relaxed. With the two compared states relaxed and with the full k-points, the best other state (spins opposed in 7/12 of the pairs at 6.07 Å) lies 2.2 meV per Pu higher.", "Parallel spins gain 119 meV per Pu by a distortion that changes the crystal's symmetry, to which an opposed order led, and the comparison allows for that. Much of that gain may come from another filling of the f orbitals, and not from the atoms' moves.", "A distortion to a lower symmetry strains the crystal by up to 0.6% and shifts atoms by up to 0.02 Å, which is averaged out in the structure that is given."]}}